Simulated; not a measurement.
{"formula": "K2Mg2TeO6", "space_group": "C2/m", "property": "refractive index and optical absorption", "method": {"name": "r²SCAN by independent particles, moved to HSE06's gap, without excitons, local fields, phonons or spin–orbit coupling", "program": "dft", "known_error": "In our tests on 54 crystals with direct gaps over 1.2 eV, it missed the refractive index measured below the gap by 3% on average, while Abbe numbers were about a quarter too high, and absorption near the edge was often only half the measured."}, "notes": ["If p, d or f levels of Te form a band edge, spin–orbit coupling mixes them, which can brighten a weak or forbidden transition, though not one that parity forbids, and can shrink the spread between polarisations.", "The remaining notes are on the crystal's structure and ground state.", "The gap in r²SCAN is typically 20 to 30% too narrow, by our tests."], "structure": {"cell": {"a": 5.357, "b": 9.147, "c": 6.515, "beta": 107.88}, "sites": [["K", "4g", 0, 0.1745, 0], ["Mg", "4h", 0, 0.335, 0.5], ["Te", "2c", 0, 0, 0.5], ["O", "4i", 0.2445, 0, 0.3328], ["O", "8j", 0.2142, 0.1556, 0.6698]], "relaxed_in": "r²SCAN", "starting_structure": "a calculated one, made by putting other elements into a structure from the Materials Project or the Crystallography Open Database and relaxing it with the learned potential PET-OMat"}, "values": {"refractive_index_at_long_wavelengths": 1.68, "electronic_permittivity": 2.83, "refractive_index_at_589_nm": 1.7, "refractive_index_at_589_nm_by_polarisation": {"perpendicular to the ab plane": 1.68, "along a": 1.71, "along b": 1.71}, "birefringence_at_long_wavelengths": 0.03, "birefringence_at_589_nm": 0.031, "abbe_number": 50, "onset_of_direct_absorption_at_1_per_μm_eV": 5.55, "onset_above_band_gap_eV": 0.58, "onset_of_direct_absorption_at_10_per_μm_eV": 5.84, "direct_absorption_at_589_nm_per_μm": 0, "efficiency_of_an_ideal_solar_cell_0.5_μm_thick_by_direct_absorption_percent": 0.0}, "ground_state": {"method": "r²SCAN", "program": "dft", "energy_above_hull_meV_per_atom": 0, "magnetic_order": "none"}, "notes_on_the_results": {"notes": ["Every transition is moved up by 1.11 eV, which makes the least direct gap 5.27 eV, as in HSE06. The band gap in HSE06 is 4.96 eV, and without phonons nothing is absorbed between the two.", "The transition across r²SCAN's least direct gap, at Γ, is forbidden or nearly so: its Kane energy 2|p|²/m is under 0.01 eV. The first transition at that point whose mean Kane energy is 1 eV or more lies 0.32 eV higher.", "Some polarisation reaches 1 per μm at 5.44 eV, and at 5.59 eV all of them do, a spread of 0.15 eV. The first polarisation lies nearly perpendicular to the ab plane and the last along b, 90° apart.", "Up to 12 eV, the mean ε₂, smoothed by 0.1 eV, has peaks of 1.4 at 6.4 eV, 1.5 at 7.0 eV and 6.4 at 10.6 eV.", "The onsets share the error of HSE06's gap. In our tests on crystals other than halides to which it gave 4 to 6 eV, HSE06 missed 14 measured band gaps by 0.4 eV on average, nearly always too narrow, and 28 edges of absorption by as much, either way."]}, "run_times": {"this_property": ["HSE06 single point with band energies (11 atoms, 36 k-points, bands at 4 k-points): 10 s on 16 vCPUs (AMD EPYC).", "r²SCAN single point with independent-particle optics (11 atoms, 108 k-points, 79 bands, k·p interpolation between the k-points): 53 s on 4 vCPUs (Intel Xeon).", "r²SCAN single point with independent-particle optics (11 atoms, 108 k-points, 1 k-point for the optics, 20 empty bands): 22 s on 4 vCPUs (Intel Xeon).", "Together these used 7.7 vCPU-minutes."]}}